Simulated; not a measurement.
{"formula": "CsRbPtH2", "space_group": "R3m", "property": "electric field gradients and quadrupole couplings", "method": {"name": "r²SCAN+rVV10", "program": "dft", "known_error": "In our tests on 74 crystals, 83 quadrupole couplings of various elements lay typically 10% from the measured ones, and within 25% four times in five, though small ones can be far off."}, "notes": ["The gradients are for atoms at rest. Vzz is the tensor's principal value of largest size. A coupling is the size of eQVzz/h, for the isotope's tabulated quadrupole moment Q (Stone, IAEA, INDC(NDS)-0833, 2021). A site's number counts its element's sites in the structure's order.", "Spin–orbit coupling is left out, which can move the gradients at and beside Pt. In our tests it moved some heavy elements' by next to nothing, and Bi's in Bi₂Se₃ by over half.", "Our tests had no ²H.", "The remaining notes are on the crystal's structure and ground state.", "The gap in r²SCAN+rVV10 is typically 20 to 30% too narrow, by our tests.", "With spin–orbit coupling a gap in r²SCAN+rVV10 is usually too narrow, so it needn't be nearer the real one than the gap without."], "structure": {"cell": {"a": 5.33, "c": 17.868}, "sites": [["Cs", "3a", 0, 0, 0], ["Rb", "3a", 0, 0, 0.4905], ["Pt", "3a", 0, 0, 0.7427], ["H", "3a", 0, 0, 0.6494], ["H", "3a", 0, 0, 0.8348]], "relaxed_in": "r²SCAN+rVV10", "starting_structure": "a calculated one from the Open Quantum Materials Database"}, "values": {"sites": {"Cs": {"Vzz_1e21_V_per_m2": 4.53, "asymmetry": 0.0, "isotope": "133Cs", "quadrupole_coupling_size_MHz": 0.376, "highest_NQR_line_MHz": 0.081}, "Rb": {"Vzz_1e21_V_per_m2": 2.0, "asymmetry": 0.0, "Vzz_axis": "along c (towards a neighbouring H)", "isotope": "87Rb", "quadrupole_coupling_size_MHz": 6.46, "highest_NQR_line_MHz": 3.23}, "Pt": {"Vzz_1e21_V_per_m2": null}, "H1": {"Vzz_1e21_V_per_m2": 1.21, "asymmetry": 0.0, "isotope": "2H", "quadrupole_coupling_size_MHz": 0.084, "highest_NQR_line_MHz": 0.063}, "H2": {"Vzz_1e21_V_per_m2": 1.3, "asymmetry": 0.0, "isotope": "2H", "quadrupole_coupling_size_MHz": 0.089, "highest_NQR_line_MHz": 0.067}}}, "ground_state": {"method": "r²SCAN+rVV10", "program": "dft", "energy_above_hull_meV_per_atom": 24, "magnetic_order": "none"}, "notes_on_the_results": {"notes": ["In 10²¹ V/m², Vzz comes out as −80.0 (asymmetry 0.00) at Pt. That isn't given as a value, since it's what is left of large parts that cancel, on which our codes have disagreed."]}, "run_times": {"this_property": ["r²SCAN+rVV10 single point with electric field gradients (5 atoms, 245 k-points): 15 s on 4 vCPUs (Intel Xeon)."]}}